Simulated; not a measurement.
{"formula": "Ca3YbSb3", "space_group": "Cc", "property": "magnetic ground state among collinear orders", "method": {"name": "r²SCAN+rVV10", "program": "dft", "known_error": "On compounds of Ce, Yb and the actinides in our tests, it told rightly whether a magnet has a net moment or is an antiferromagnet in 29 of 41, and gave moments to 30 of 43 that have no magnetic order. Its competing phases and elements may have used any of our builds. Put on one zero, their energies agreed within 0.13 meV per atom in nine of ten, but about one magnetic run in fifty ended in another state."}, "notes": ["The moments are spins alone, and a site's is that within a sphere whose radius is about 0.4 of its atom's shortest bond.", "The values with spin–orbit coupling rest on a further run, with no atom moved and the spins started along c. All the others leave it out.", "r²SCAN binds trivalent Yb too weakly, by about 0.6 eV for each Yb atom beyond its usual error, and divalent YbCl₂ by 0.4, in our tests against measurement. It also puts Yb's filled 4f levels too high, which narrows the gap of a compound of divalent Yb or closes it.", "r²SCAN+rVV10 can give a metal moments that are too large, or that the real one lacks, and can choose the wrong order."], "caution": "Some of these results are doubtful; see the notes after them.", "structure": {"cell": {"a": 9.373, "b": 13.204, "c": 8.121, "beta": 125.19}, "sites": [["Ca", "4a", 0, 0.0009, 0], ["Ca", "4a", 0.1, 0.249, 0.2084], ["Ca", "4a", 0.3177, 0.1772, 0.8479], ["Yb", "4a", 0.0725, 0.4244, 0.8522], ["Sb", "4a", 0.2441, 0.3793, 0.6021], ["Sb", "4a", 0.3176, 0.0605, 0.481], ["Sb", "4a", 0.4302, 0.3104, 0.2233]], "relaxed_in": "r²SCAN+rVV10", "starting_structure": "a guess, made by putting other elements into another crystal's structure, and relaxing or resizing it with learned potentials"}, "values": {"magnetic_order": "antiferromagnetic", "kind_of_order_is_decided_in_this_method": false, "net_moment_μB_per_formula_unit": 0.0, "site_moments_μB": {"Yb": [0.4, -0.4]}, "with_spin_orbit": {"sizes_of_spin_moments_μB": {"Yb": 0.31}}, "without_it_on_the_same_k_points": {"sizes_of_spin_moments_μB": {"Yb": 0.4}}, "list_of_orders": [{"order": "the ground state's order (spins opposed in half of the Yb–Yb pairs at 4.52 Å and all at 6.14 Å)", "energy_meV_per_magnetic_atom": -1.3}, {"order": "spins opposed in none of the Yb–Yb pairs at 4.52 Å and half at 6.14 Å", "energy_meV_per_magnetic_atom": -0.9}, {"order": "spins opposed in half of the Yb–Yb pairs at 4.52 Å and none at 6.14 Å", "energy_meV_per_magnetic_atom": -0.7}, {"order": "spins opposed in all of the Yb–Yb pairs at 4.52 Å and all at 6.14 Å", "energy_meV_per_magnetic_atom": -0.5}, {"order": "parallel spins", "energy_meV_per_magnetic_atom": 0}]}, "ground_state": {"method": "r²SCAN+rVV10", "program": "dft", "energy_above_hull_meV_per_atom": 3}, "notes_on_the_results": {"notes": ["By their coarse meshes of k-points, the list's energies can be several meV off.", "The magnetic order is undecided, since the lowest states are too close to rank with confidence. One of them has a net moment of 0.5 μB per formula unit, and the values are for another. Spins are opposed in half of the Yb–Yb pairs at 4.52 Å and in all at 6.14 Å. The spins form (1 1 −1) layers 2.3 to 4.3 Å apart, two up and two down.", "This is the lowest state found from ten collinear starts. The list's distances and energies, per Yb, are from rougher runs with fewer k-points, on the structure relaxed from parallel spins. With the full k-points, and relaxed only where that promised a gain, this state lies 2.0 meV per Yb below parallel spins. Relaxing this order promised next to no gain, so its structure is the one to which the parallel start relaxed. The list leaves out further states, from −0.4 up."]}}